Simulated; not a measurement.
{"guest": "Sn", "face": "C54-TiSi₂(111)", "about": "Sn in place of Ti, from the face inwards. That bears on whether it gathers at the face of a growing film of TiSi2, or is buried in it. The face was cut from the crystal with a = 4.81, b = 8.27, c = 8.54 Å, with Si outermost.", "method": "Plane-wave PAW DFT in VASP 6.6.1, with its usual datasets at 450 eV. rev-vdW-DF2 made the structures, from the proposals of the learned potential PET-MAD. RPBE, BEEF-vdW and r²SCAN+rVV10 are single points on those, with all lengths scaled to each one's own lattice. The face is an ideal one, in a small cell with no other defect, and energies are electronic unless they say otherwise. The slab is Ti18Si36, 10.6 Å thick with its lowest 15 atoms held, in a cell of 0.68 nm² by 24.4 Å. Its k-mesh is 3×2 shifted for structures and 5×4 shifted for energies, which are extrapolated from a Gaussian smearing of 0.2 eV, and have a dipole correction. The slab's runs have no spin, and each state was tested for a magnet from one start in rev-vdW-DF2. As the clean slab relaxed, an atom moved by 1.07 Å from the ideal cut. Against rev-vdW-DF2's, lengths are +0.7% in RPBE, -0.1% in BEEF-vdW, -0.4% in r²SCAN+rVV10. The guest is counted from solid α-Sn, and the atom that it replaces from solid Ti, which needn't be in equilibrium with this compound.", "search": "One Ti atom was replaced in each of 3 of its planes. At each site, PET-MAD relaxed 32 starts up to 1.5 Å off the site, and DFT the lowest one or two that stayed within 2.4 Å of it and left the other atoms on theirs. Any structure in which whole planes of the film had slid was set aside, even if lower, since these values are for the unfaulted film. The guest may be lower between the atoms, on top of the face, or where a neighbour has filled the site, none of which is sought here, and nor is any barrier.", "known_errors": ["Our check against measurements, mostly quoted ones, had only lone atoms in pure metals, with no halogen and only two on a lattice site. It added the interstitials' zero-point energies. For the deepest H's energy against the enthalpy of solution in the bulk, in 14 cases (H), rev-vdW-DF2 was off by a mean 0.11 eV (24% of their mean size), and by 21% in the changes between them, which met our mark. The first figure is 42% in RPBE, 52% in BEEF-vdW and 23% in r²SCAN+rVV10. For the face's state against the deepest, beside the enthalpy of segregation, in 15 cases (C, S, Si and H), rev-vdW-DF2 was off by a mean 0.29 eV (23% of their mean size), and by 56% in the changes between them, which missed our mark. The first figure is 25% in RPBE, 25% in BEEF-vdW and 30% in r²SCAN+rVV10. Those on a lattice site were off by 0.70 eV (50%) and 0.75 eV (79%), against measurements that we had marked beforehand as weak.", "In random samples, the differences between a case's states and tops moved by a mean 0.01 eV (1% of their mean size) and at most 0.10 eV, in 174 cases, with two more k-points each way in rev-vdW-DF2. Lone atoms' formation energies then moved by a mean 0.01 eV (1% of their mean size) and at most 0.14 eV, in 171 cases. The Bader charges' grid wasn't tested.", "Our DFT code, a second code with its own datasets, differed on the energies between states and tops by a mean 0.02 eV (1% of their mean size) and at most 0.14 eV, in 122 cases, and in r²SCAN+rVV10 by a mean 0.02 eV (1% of their mean size) and at most 0.15 eV, in 122 cases. It didn't repeat the formation energies.", "On lattice sites, a larger slab moved those differences in rev-vdW-DF2 by a mean 0.11 eV (13% of their mean size) and at most 0.53 eV, in 18 cases, and the formation energies by a mean 0.09 eV (5% of their mean size) and at most 0.59 eV, in 20 cases.", "Between the atoms, a larger slab moved those differences in rev-vdW-DF2 by a mean 0.08 eV (4% of their mean size) and at most 0.37 eV, in 9 cases, and the formation energies by a mean 0.05 eV (4% of their mean size) and at most 0.20 eV, in 9 cases.", "With three times the starts, on the same potential, 1 of 119 states and 1 of 15 tops were new or over 0.05 eV lower."], "sites": [{"site_under_the_outermost_atoms_Å": 1.0, "the_guest_lies": "beside or over the vacancy, rather than in it", "formation_energy_eV": {"rev-vdW-DF2": 1.96, "RPBE": 1.93, "BEEF-vdW": 1.96, "r²SCAN+rVV10": 2.19, "range": "0.26 eV, 13% of their mean size", "signs": "agree"}, "energy_over_that_at_4.7_Å_eV": {"rev-vdW-DF2": -2.62, "RPBE": -2.64, "BEEF-vdW": -2.79, "r²SCAN+rVV10": -2.73, "range": "0.17 eV, 6% of their mean size", "signs": "agree"}, "in_rev-vdW-DF2": {"move_off_the_site_Å": 2.15, "height_over_the_clean_face's_outermost_atoms_Å": 1.15, "nearest_neighbours_Å": {"Si": [2.7, 2.76, 2.78]}, "bader_charge_e": 0.34, "largest_move_of_a_film_atom_Å": 0.29, "it_and_its_neighbours_Å": "Sn 0.00 0.00 1.15; Si -1.43 -1.37 -0.68; Si -1.40 2.01 -0.11; Si 2.40 -0.80 0.01"}}, {"site_under_the_outermost_atoms_Å": 1.8, "the_guest_lies": "beside or over the vacancy, rather than in it", "formation_energy_eV": {"rev-vdW-DF2": 3.17, "RPBE": 3.31, "BEEF-vdW": 3.43, "r²SCAN+rVV10": 3.64, "range": "0.47 eV, 14% of their mean size", "signs": "agree"}, "energy_over_that_at_4.7_Å_eV": {"rev-vdW-DF2": -1.4, "RPBE": -1.26, "BEEF-vdW": -1.31, "r²SCAN+rVV10": -1.28, "range": "0.14 eV, 11% of their mean size", "signs": "agree"}, "in_rev-vdW-DF2": {"move_off_the_site_Å": 1.08, "height_over_the_clean_face's_outermost_atoms_Å": -0.69, "nearest_neighbours_Å": {"Si": [2.74, 2.79, 2.91, 2.94, 2.95, 3.03], "Ti": [2.9, 2.98, 3.24]}, "bader_charge_e": 0.21, "largest_move_of_a_film_atom_Å": 0.58, "it_and_its_neighbours_Å": "Sn 0.00 0.00 -0.69; Si 1.78 -2.07 -0.48; Si -2.43 1.31 -0.24; Ti -0.52 2.84 -0.91; Si 2.02 1.94 0.10; Si 1.62 1.83 -2.32; Si -2.51 -1.36 0.04; Ti -0.70 -2.88 -0.97; Si -2.27 -1.10 -2.37; Ti 3.22 -0.05 -0.95"}}, {"site_under_the_outermost_atoms_Å": 4.7, "the_guest_lies": "in the site", "formation_energy_eV": {"rev-vdW-DF2": 4.57, "RPBE": 4.57, "BEEF-vdW": 4.74, "r²SCAN+rVV10": 4.92, "range": "0.35 eV, 7% of their mean size", "signs": "agree"}, "in_rev-vdW-DF2": {"move_off_the_site_Å": 0.11, "height_over_the_clean_face's_outermost_atoms_Å": -4.8, "nearest_neighbours_Å": {"Si": [2.66, 2.74, 2.77, 2.83, 2.9, 2.92, 2.95, 2.95, 2.95, 3.11], "Ti": [3.1, 3.1, 3.16]}, "bader_charge_e": 0.18, "largest_move_of_a_film_atom_Å": 0.32, "it_and_its_neighbours_Å": "Sn 0.00 0.00 -4.80; Si -0.89 -1.00 -7.09; Si -1.51 -2.22 -4.21; Si 2.55 0.93 -4.22; Si 0.15 2.19 -3.01; Si 0.92 1.04 -7.34; Si -0.58 -0.93 -2.09; Si -1.60 2.14 -6.04; Si 2.44 -1.12 -6.02; Si -2.30 1.10 -3.31; Ti 0.88 2.88 -5.53; Ti -3.00 -0.03 -5.56; Si 1.73 -2.06 -3.23; Ti 0.74 -2.99 -5.52"}}], "doubts": ["Some of these results are doubtful; see the notes after them."], "notes_on_the_results": {"doubts": ["The state at 1.8 Å isn't the lowest that was found. A structure with the guest over 2.4 Å from the site lies 0.62 eV lower, in rev-vdW-DF2 on the structures' mesh, and such structures weren't sought for themselves."]}, "run_times": ["rev-vdW-DF2 single points on a crystal at several volumes in VASP, 3 runs (2 to 6 atoms): 444 to 784 s each on 16 vCPUs (AMD EPYC).", "RPBE single points on a crystal at several volumes in VASP, 3 runs (2 to 6 atoms): 39 to 281 s each on 16 vCPUs (AMD EPYC, Intel Xeon).", "BEEF-vdW single points on a crystal at several volumes in VASP, 3 runs (2 to 6 atoms): 406 to 917 s each on 16 vCPUs (AMD EPYC, Intel Xeon).", "r²SCAN+rVV10 single points on a crystal at several volumes in VASP, 3 runs (2 to 6 atoms): 160 to 1,004 s each on 16 vCPUs (AMD EPYC).", "a search with the learned potential PET-MAD, 4 runs (54 atoms): 45 to 76 s each on 16 vCPUs (AMD EPYC).", "rev-vdW-DF2 relaxation of a slab in VASP, with the learned potential PET-MAD choosing the steps, 6 runs (54 atoms): 371 to 838 s each on 16 vCPUs (AMD EPYC, Intel Xeon).", "rev-vdW-DF2 single point on a slab in VASP, with Bader's charges by critic2, 4 runs (54 atoms): 452 to 935 s each on 16 vCPUs (AMD EPYC, Intel Xeon).", "RPBE, BEEF-vdW and r²SCAN+rVV10 single points on a slab in VASP, 4 runs (54 atoms): 1,650 to 4,485 s each on 16 vCPUs (AMD EPYC).", "rev-vdW-DF2 test for spin in VASP, 4 runs (54 atoms): 762 to 1,102 s each on 16 vCPUs (AMD EPYC, Intel Xeon)."]}